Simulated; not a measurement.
{"property": "capture of carriers at a defect's level", "host": "α-quartz SiO₂", "formula": "SiO2", "space_group": "P3_221", "defect": "a vacancy of O next to an interstitial H", "symbol": "v_O–H_i", "level": "(0/-1)", "series": ["Capture at the levels of v_O–H_i in α-quartz SiO₂", "Capture at the (0/-1) level of v_O in α-quartz SiO₂, alone and with a neighbouring defect", "Capture at the (0/-1) level of H_i in α-quartz SiO₂, alone and with a neighbouring defect"], "method": "Every value is calculated by DFT, and not measured, in our plane-wave PAW DFT code. Each is under its method's name: the screened hybrid HSE06; DD-r²SCAN, which is r²SCAN with a share of 1/ε∞ = 0.417 of unscreened exact exchange; the middle-range hybrid HISS; or plain r²SCAN, whose gap is too narrow. The cell has 144 sites, on r²SCAN's lattice, with one mean-value k-point and smooth cutoffs centred on 510 eV (HSE06 and HISS) and 540 eV (DD-r²SCAN and r²SCAN). Each charge's start came from a search of many sites, shapes and spins in r²SCAN and HSE06, on an earlier build. HSE06 relaxed those starts. To find two states that a downhill path joins, one charge's structure is then given the other charge and relaxed. Each method relaxed both states at those spins, and followed each along the line through the minima, with closed shells kept unpolarised. Lower electronic states were searched for at both minima's structures, and not at the other points. The points take a looser SCF tolerance than the default, which moved a test's energy by under 0.2 meV. Where the carrier leaves its orbital on the defect, the difference of the two curves is extended as a straight line. Levels have Kumagai and Oba's correction (Phys. Rev. B 89, 195205), and count from that method's own band edges. The ions beyond the cell are added, as a second vibration that a point charge displaces, to the relaxation energies, Huang–Rhys factors, light, barriers and cross-sections. Cross-sections follow Alkauskas, Yan and Van de Walle (Phys. Rev. B 90, 075202), on each method's anharmonic curves. All take HSE06's electron–phonon coupling with the bands within 26 meV of the edge, uncorrected for the cell's charge, and a point charge's Sommerfeld factor at HSE06's harmonic mean mass. That analysis is by our own code. There is no spin–orbit coupling, dispersion term, vibrational entropy or narrowing of the gap by vibrations.", "lab_check": {"result": "This kind missed most of the marks that were set before it was compared with measurements. Only its levels passed. The figures are HSE06's, mostly for Si, Ge and GaN, and no gate oxide or silicon nitride was checked.", "levels": "Passed in HSE06 and DD-r²SCAN, and missed in the other two. 55 of 57 were found, and missed by 0.13 eV on average (10% of the gap), and by up to 0.67. DD-r²SCAN's missed by 0.13, HISS's by 0.18 and r²SCAN's by 0.28. Differences within a host missed by 0.14 eV, which is 90% of their mean size, though those over 0.2 eV had the right sign in 93% of pairs. The only three in oxides (Ga₂O₃ and ZnO) were all about 0.4 eV too shallow (34 to 71% of their depth). HSE06's gaps of GaN and AlN are 8% too narrow, and the other hybrids' 5 to 16% too wide. Oxides' gaps may be further off.", "relaxation_energies": "Missed. 20 were too large by 0.17 eV on average (53% of the measured mean), as an offset and not a factor, and the other hybrids' were larger still. In GaN about 0.07 eV of that comes from how the measured ones are defined. Changes within a host were good to 28%, and those over 0.1 eV had the right sign in 96% of pairs. Ten phonon energies were 37% too low, largely as they leave out the ions beyond the cell.", "light": "Missed. All 16 energies were too low, by 0.45 eV on average (17%; DD-r²SCAN's missed by 12% and HISS's by 11%) and by up to 1.3 in ZnO, though changes over 0.2 eV within a host all had the right sign. Ten widths in GaN were within 11% on average, but their order was unreliable.", "cross_sections": "Missed badly. 30 of 44 got a value. The 16 that release under three times their relaxation energy were off by a median factor of 10, and by up to 10⁵. The other 14 were off by a median factor of about 6,000, and by up to 10¹⁰ or more, nearly all too low, as were all 7 at attractive centres.", "barriers": "Missed. The cross-sections' own had a value for only 11, which missed by 0.02 eV on average, or as much as their size. Of the 16 classical barriers on the curves, 8 were under 0.1 eV, and the rest were 0.12 to 2.3 eV. So a high barrier or a small cross-section here doesn't show that the real capture is slow."}, "known_error": "A random sample, of 69 levels of 25 defects, was repeated in HSE06 in a cell about twice as large, at one k-point. In gaps over 2 eV the levels moved by 0.3% of the gap on average, the relaxation energies by 1.5% of their mean and the barriers by 5% of theirs. In narrower gaps those were 1.3%, 7% and 27%, the last mostly in a few cases. Cross-sections typically moved under twofold, but at worst by over 10⁵ (in Ge). By the later, fuller set of those repeats, about one in nine distances between the minima, and one in seven Huang–Rhys factors, moved by 10% or more. Searching 26 crossings in all coordinates changed their barriers by about 20% of their mean, and lowered 5 by over 0.1 eV. In a small cell, VASP's HSE06 repeated 172 sums of the two relaxation energies to 0.3% of their mean in the wider gaps, and to 0.5% in the narrower. In one more it ended in another electronic state, and was 55% higher. A barrier that rests on an extended curve is rough. Searching 61 defects again, with three times the random moves, found a lower state at 7 of their 183 stable charges (4%).", "definitions": "Q is the mass-weighted distance along the straight line from the higher charge's minimum (x = 0) to the lower's (x = 1). A charge's relaxation energy is its energy at the other's structure above its own minimum. Its phonon energy is from the cell's curvature along Q about that minimum, and its Huang–Rhys factor counts the phonons in its relaxation. A barrier on the curves is the least classical energy at which the two states meet, with the carrier at its band's edge. Tunnelling or a crossing off the line can make a real activation energy far lower, and a repulsive centre's field adds to it. Marcus's is (released − λ)²/4λ, for the mean relaxation energy λ, where the two are within twofold. A capture is inverted if it releases more than the final charge's relaxation energy. Light's energies are vertical ones, between the level and that band's edge. They're given where they lie in the gap and both charges keep the carrier on the defect, and don't show that it glows. A width is at half height, for a Gaussian. It takes one vibration along the line for all those in the cell, and so is narrower than they would give wherever soft and stiff ones both take part. A cross-section is for direct capture by many phonons alone, into one final structure, and is the coefficient over √(3kT/m), with the density-of-states mass. It leaves out capture through excited or hydrogen-like states, other vibrations, Auger capture and light, so a real one can be far larger. The carrier is taken to be in its band, though many oxides trap holes by themselves. A host's atom between the sites, with an empty site beside it, has sometimes just swung aside by about 1 Å, with its bonds whole. A small v is a vacancy.", "notes_with_values_in_HSE06_unless_they_name_another_method": ["Some of these results are doubtful; see the notes after them."], "band_gap_eV": {"HSE06": 7.82, "DD-r²SCAN": 10.58, "HISS": 8.97, "r²SCAN": 6.61}, "level_above_valence_band_eV": {"HSE06": 5.14, "DD-r²SCAN": 7.1, "HISS": 5.94, "r²SCAN": 4.35}, "distance_between_the_minima_u½Å": {"HSE06": 8.27, "DD-r²SCAN": 8.59, "HISS": 8.79, "r²SCAN": 8.38}, "longest_move_of_an_atom_Å": {"HSE06": 1.51, "DD-r²SCAN": 1.34, "HISS": 1.48, "r²SCAN": 1.51}, "part_of_each_relaxation_energy_from_ions_beyond_the_cell_eV": 0.33, "states": [{"charge": 0, "net_spin_μB": 1, "structure_in_HSE06": "One H lies between the sites, with 1 Si at 1.50 Å. A 2-fold site of O is empty, 0.35 Å from the H.", "relaxation_energy_eV": {"HSE06": 2.18, "DD-r²SCAN": 2.46, "HISS": 2.38, "r²SCAN": 2.09}, "phonon_energy_meV": {"HSE06": 31, "DD-r²SCAN": 28, "HISS": 30, "r²SCAN": 30}, "Huang_Rhys_factor": {"HSE06": 63.0, "DD-r²SCAN": 79.0, "HISS": 72.0, "r²SCAN": 60.0}}, {"charge": -1, "net_spin_μB": 0, "structure_in_HSE06": "One H lies between the sites, with 1 Si at 1.52 Å. A 2-fold site of O is empty, 1.58 Å from the H. Of the host's other atoms, these have drawn together: Si–Si from 3.06 to 2.44 Å.", "relaxation_energy_eV": {"HSE06": 2.67, "DD-r²SCAN": 2.79, "HISS": 2.84, "r²SCAN": 2.59}, "phonon_energy_meV": {"HSE06": 39, "DD-r²SCAN": 37, "HISS": 38, "r²SCAN": 39}, "Huang_Rhys_factor": {"HSE06": 62.0, "DD-r²SCAN": 69.0, "HISS": 68.0, "r²SCAN": 61.0}}], "electron_capture": {"reaction": "v_O–H_i(0) + e⁻ → v_O–H_i(-1)", "centre": "neutral", "energy_released_eV": {"HSE06": 2.68, "DD-r²SCAN": 3.48, "HISS": 3.04, "r²SCAN": 2.26}, "barrier_on_the_curves_eV": {"HSE06": 0.0, "DD-r²SCAN": "not found, as the level stops moving", "HISS": 0.03, "r²SCAN": 0.08}, "Marcus's_barrier_eV": {"HSE06": 0.01, "DD-r²SCAN": 0.07, "HISS": 0.02, "r²SCAN": 0.0}, "emitted_light_eV": {"DD-r²SCAN": 0.69, "HISS": 0.19}, "absorbed_light_that_frees_the_carrier_eV": {"HSE06": 4.86, "DD-r²SCAN": 5.94, "HISS": 5.42, "r²SCAN": 4.35}, "doubts_on_the_cross_section": "A value over 8.7e-14 cm² passes what s-wave scattering allows at 300 K, so it only shows that the capture is very fast.", "direct_multiphonon_cross_section_at_300_K_cm²": {"HSE06": 8.5e-13, "HISS": 4.2e-13, "r²SCAN": 4.4e-13}, "its_range_among_the_hybrids_in_decades": 0.3, "in_HSE06": {"coupling_eV_per_u½Å": 0.084, "coupling_taken_at": "v_O–H_i(-1)", "Sommerfeld_factor_at_300_K": 1.0, "coefficient_at_300_K_cm³_per_s": 1.4e-05, "cross_section_cm²": {"150 K": 1.2e-12, "450 K": 6.5e-13}, "its_activation_energy_near_300_K_eV": -0.02}}, "hole_capture": {"reaction": "v_O–H_i(-1) + h⁺ → v_O–H_i(0)", "centre": "attractive", "energy_released_eV": {"HSE06": 5.14, "DD-r²SCAN": 7.1, "HISS": 5.94, "r²SCAN": 4.35}, "barrier_on_the_curves_eV": {"HSE06": "not found, as the level stops moving", "DD-r²SCAN": "not found, as the level stops moving", "HISS": "not found, as the level stops moving", "r²SCAN": "over 2.5"}, "Marcus's_barrier_eV": {"HSE06": 0.76, "DD-r²SCAN": 1.91, "HISS": 1.06, "r²SCAN": 0.43}, "emitted_light_eV": {"HSE06": 2.96, "DD-r²SCAN": 4.64, "HISS": 3.55, "r²SCAN": 2.26}, "its_width_at_0_K_eV": {"HSE06": 0.54, "DD-r²SCAN": 0.56, "HISS": 0.55, "r²SCAN": 0.53}, "absorbed_light_that_frees_the_carrier_eV": {"HSE06": 7.81, "DD-r²SCAN": 9.89, "HISS": 8.78}, "doubts_on_the_cross_section": "An attractive centre often captures much faster through its hydrogen-like states.", "direct_multiphonon_cross_section_at_300_K_cm²": {"r²SCAN": 4e-21}, "in_HSE06": {"coupling_eV_per_u½Å": 0.053, "coupling_taken_at": "v_O–H_i(0)", "Sommerfeld_factor_at_300_K": 63.0}}, "agreement_between_methods": {"the_level_lies": {"in the gap's upper half": "HSE06, DD-r²SCAN, HISS and r²SCAN"}, "the_electron's_capture_is": {"inverted": "HSE06, DD-r²SCAN and HISS", "not inverted": "r²SCAN"}, "the_hole's_capture_is": {"inverted": "HSE06, DD-r²SCAN, HISS and r²SCAN"}, "range_of_λ_among_the_hybrids_as_percent_of_its_mean": 8}, "atoms_in_HSE06": {"orbital_that_takes_the_carrier": "By Löwdin's projections at x = 0.5 and one k-point, which can make like atoms differ, it has 54% on Si2 (mostly s), 12% on Si1 (mostly p), 8% on H1 (mostly s) and 6% on O4 (mostly p), and 1% on the half of the atoms that is furthest from the defect.", "bonds_and_near_distances_that_change_most_Å_from_0_to_-1": ["Si1–Si2 3.427 → 2.438", "Si1–O2 1.611 → 1.760", "Si1–O1 1.613 → 1.706", "Si1–O3 1.616 → 1.688", "Si2–O5 1.616 → 1.666", "Si3–O2 1.615 → 1.580"], "shortest_distances_between_a_vacancy's_neighbours_Å": ["Si–Si 3.43 → 2.44 (3.06 in the perfect crystal)"], "columns": "atom | place at x = 0, in Å from the defect's middle | move to x = 1, in Å | moments at x = 0 and 1, in μB | Bader charges likewise", "nearest_atoms": ["H1 | -0.02 -0.15 -0.09 | -1.51 0.01 0.02 | 0.07 0.00 | -0.67 -0.72", "Si1 | -0.06 -1.18 -1.18 | -0.20 0.58 0.41 | 0.13 0.00 | 3.17 2.95", "Si2 | 0.96 1.41 0.82 | -0.04 -0.30 -0.30 | 0.51 0.00 | 2.57 2.03", "O1 | -1.02 -0.63 -2.35 | 0.02 0.26 0.06 | 0.02 0.00 | -1.68 -1.67", "O2 | 1.43 -1.33 -1.77 | -0.16 0.32 0.22 | 0.01 0.00 | -1.67 -1.67", "O3 | -0.58 -2.57 -0.55 | 0.16 0.41 0.37 | 0.02 0.00 | -1.68 -1.67", "O4 | 1.94 0.75 1.95 | -0.07 -0.15 -0.17 | 0.07 0.00 | -1.68 -1.68", "O5 | 0.18 2.69 1.42 | -0.19 -0.43 -0.14 | 0.06 0.00 | -1.69 -1.68", "Si3 | 2.42 -0.72 -2.90 | -0.16 -0.02 0.14 | 0.00 0.00 | 3.35 3.34"]}, "curves_in_HSE06": {"columns": "x | Q in u½Å | the cell's energy in eV above its own minimum, of v_O–H_i(0) | of v_O–H_i(-1). Brackets mark a point that the curve leaves out, as one charge's electrons are changing their state there or before it, and a dash one that wasn't obtained.", "points": ["-0.56 | -4.63 | 2.568 | 5.223", "-0.40 | -3.32 | 1.381 | 3.926", "-0.26 | -2.16 | 0.596 | 3.051", "-0.14 | -1.12 | 0.160 | 2.552", "0.00 | 0.00 | 0.000 | 2.338", "0.10 | 0.83 | 0.080 | 2.368", "0.20 | 1.65 | 0.290 | 2.477", "0.30 | 2.48 | 0.562 | 2.528", "0.40 | 3.31 | 0.813 | 2.388", "0.50 | 4.14 | 0.991 | 2.026", "0.60 | 4.96 | 1.099 | 1.514", "0.70 | 5.79 | 1.186 | 0.959", "0.80 | 6.62 | 1.310 | 0.466", "0.90 | 7.44 | 1.519 | 0.125", "1.00 | 8.27 | 1.844 | 0.000", "1.11 | 9.16 | 2.344 | 0.156", "1.21 | 10.01 | 2.977 | 0.607", "1.32 | 10.89 | 3.831 | 1.403", "1.43 | 11.82 | 4.983 | 2.602"]}, "host_crystal": {"primitive_cell_Å": ["4.9192 0.0000 0.0000", "-2.4596 4.2602 0.0000", "0.0000 0.0000 5.4160"], "supercell_matrix": [[-2, 1, 0], [-2, -3, 0], [2, 1, 2]], "nearest_image_Å": 13, "means_over_directions_in_r²SCAN": {"optical_permittivity": 2.4, "static_permittivity": 4.5, "mean_longitudinal_optical_phonon_meV": 124}, "masses_of_one_band_and_valley_in_HSE06": {"electron": {"density_of_states": 0.49, "harmonic_mean": 0.49}, "hole": {"density_of_states": 4.2, "harmonic_mean": 3.0}}}, "notes_on_the_results": {"notes_with_values_in_HSE06_unless_they_name_another_method": ["This v_O–H_i(0) lies 0.05 eV above the lowest that was found at that charge. The level between the two charges' lowest states is at 5.19 eV from the valence band's edge.", "v_O–H_i(0) is never the lowest charge (a negative U), by at least 0.01 eV: +1 and -1 are equal at 5.20 eV from the valence band's edge.", "In HSE06, DD-r²SCAN and HISS the level stops moving along the line before it reaches the valence band. An excited state, which an extended curve may follow, or other motions could still take it there, so this doesn't show that holes are captured slowly.", "In HSE06, DD-r²SCAN and HISS the carrier moves to other atoms on the way to the valence band, and the curves follow it. Its first orbital might still reach the band.", "In HSE06, HISS and r²SCAN a curve has a hump between the minima, so the straight line is a poor path, and its barriers, phonon energies and cross-sections may be far off.", "In DD-r²SCAN the level stops moving along the line before it reaches the conduction band. An excited state, which an extended curve may follow, or other motions could still take it there, so this doesn't show that electrons are captured slowly.", "In DD-r²SCAN an atom moves by over 0.6 Å, so one straight vibration describes the change only roughly.", "In r²SCAN the carrier moves to other atoms on the way to the valence band, and the curves follow it. Its first orbital might give a lower barrier.", "In r²SCAN the bound on the hole's barrier holds only on this straight line. Two parabolas with the mean relaxation energy would cross at under half that height, so a bent path may be far lower.", "A level that involves a strongly relaxed state can depend on the cell. "]}, "run_times": ["HSE06 relaxation and search for lower electronic states in our DFT code, 3 runs (144 atoms): 17 to 29 s each on one H100.", "HSE06 in our DFT code: both charges' relaxations, the points of both curves, and the searches for lower electronic states (144 atoms): 145 s on one H100.", "HSE06 relaxation of the perfect supercell, and band edges in the primitive cell, in our DFT code (144 atoms): 15 s on one H200.", "HSE06 electron–phonon couplings with the band edges in our DFT code (144 atoms): 115 s on one H100.", "DD-r²SCAN in our DFT code: both charges' relaxations, the points of both curves, and the searches for lower electronic states (144 atoms): 215 s on one H100.", "DD-r²SCAN relaxation of the perfect supercell, and band edges in the primitive cell, in our DFT code (144 atoms): 14 s on one H200.", "HISS in our DFT code: both charges' relaxations, the points of both curves, and the searches for lower electronic states (144 atoms): 202 s on one H100.", "HISS relaxation of the perfect supercell, and band edges in the primitive cell, in our DFT code (144 atoms): 24 s on one H200.", "r²SCAN in our DFT code: both charges' relaxations, the points of both curves, and the searches for lower electronic states (144 atoms): 654 s on 32 vCPUs (AMD EPYC 9755).", "r²SCAN relaxation of the perfect supercell, and band edges in the primitive cell, in our DFT code (144 atoms): 10 s on 32 vCPUs (AMD EPYC)."]}